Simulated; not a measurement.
{"material": "amorphous Ge₄₁Te₃₃S₂₆", "family": "selector and phase-change alloys", "design": {"base": "Ge", "second": "Te", "second_percent": 33, "third": "S", "third_percent": 26, "fourth": null, "fourth_percent": 0}, "nominal_atomic_percent": {"Ge": 41.0, "S": 26.0, "Te": 33.0}, "method": "One cell of this glass, which learned potentials quenched from the melt and DFT then relaxed. One cell's values scatter about the glass's. The melts were cooled under a load, which was chosen to bring six trial glasses near their measured densities. So fast a quench leaves more disorder than a real glass has, and the composition may really crystallise or unmix. VASP then calculated the cells in r²SCAN+rVV10 at one k-point, without spin. A cell counts as relaxed if no force is over 0.15 eV/Å. A learned potential proposes how the ions follow a strain or a field, and directions in which it slides are pinned. That can leave one cell's modulus a fifth too high. The moduli are Voigt's averages, an upper bound. Neighbours are counted within 0.4 Å of the sum of their covalent radii but not across four-membered rings, and their means are over the atoms. The mean bond length averages each kind of bond's median. The formation energy is from the elements' crystals and molecules, whose runs had their own cutoff and k-meshes, with no correction. The electrons' responses are plain r²SCAN's. The spectrum is of independent electrons on a finer mesh, with the empty bands raised by HSE06's shift. Tauc's line is fitted where α is 100,000 to 400,000 per cm. The index is at 1550 nm, from that spectrum alone. The index leaves out the defects' absorption, below the Tauc gap or under 0.25 eV in r²SCAN. A nearly gapless cell's index can be a fifth from the others'.", "check_against_measurements": {"summary": "Against measurements on chalcogenide films and glasses, this method's mean error, and its root-mean-square error in a change, were: density 3% low and 4% (32 cases, and 1 with no value); Young's modulus 14% low and 20% (32 cases); index 7% high and 11% (18 cases); dielectric constant κ 4% high and 24% (8 cases, and 2 with no value); Tauc gap 22% low and 29% (27 cases). Over amorphous materials of all sorts, they were 1% high and 2% for 50 bond lengths, and 1% high and 13% for 53 coordination numbers. Between like materials the Tauc gap did no better than predicting no change. There were too few cases to judge dielectric constant κ. No formation energy or thermal conductivity was compared.", "properties": {"density": {"bar": "met", "least_change_taken_as_resolved": "10%"}, "Young's modulus": {"bar": "missed, with an error in a change of 20%, against a bar of 13% and 44% for predicting no change", "least_change_taken_as_resolved": "22%"}, "refractive index": {"bar": "missed, with an error in a change of 11%, against a bar of 3.5% and 22% for predicting no change", "least_change_taken_as_resolved": "13%"}, "mean bond length": {"bar": "missed, with an error in a change of 2.7% among films, against a bar of 2% and 22% for predicting no change", "least_change_taken_as_resolved": "4%"}, "mean coordination number": {"bar": "missed, with an error in a change of 13% (15% among films), against a bar of 10% and 69% for predicting no change", "least_change_taken_as_resolved": "17%"}}, "failed": {"Tauc gap, between like materials": "an error in a change of 29%, against a bar of 9% and 24% for predicting no change"}}, "atoms_in_the_cell": {"Ge": 41, "S": 26, "Te": 33}, "density_g_per_cm3": 4.615, "youngs_modulus_gpa": 24.287, "mean_coordination": 2.74, "mean_bond_length_angstrom": 2.513, "formation_energy_ev_per_atom": -0.069, "static_dielectric_constant": 17.662, "refractive_index": 3.645, "tauc_gap_ev": 0.687, "bulk_modulus_gpa": 18.626, "shear_modulus_gpa": 9.467, "electronic_dielectric_constant": 10.853, "hse06_gap_between_levels_at_gamma_ev": 0.909, "failures": [], "structure_from_the_learned_potential": {"cubic_cell_side_angstrom": 14.233, "positions_angstrom": {"Ge": [[10.506, 6.263, 13.065], [8.997, 14.164, 4.607], [8.014, 11.918, 7.873], [2.863, 13.655, 10.408], [1.543, 6.539, 6.711], [8.943, 7.756, 9.509], [5.52, 0.591, 8.799], [7.792, 8.995, 2.053], [14.185, 10.178, 5.935], [7.575, 10.536, 10.756], [10.357, 9.055, 1.459], [3.178, 3.458, 10.272], [2.462, 8.031, 9.454], [6.082, 6.723, 11.195], [6.174, 13.756, 12.342], [6.907, 1.283, 5.363], [0.45, 1.212, 2.271], [9.318, 2.941, 0.794], [12.363, 10.656, 12.578], [9.541, 12.161, 11.143], [4.789, 9.683, 13.765], [4.427, 4.936, 4.761], [12.199, 6.615, 7.394], [5.54, 6.604, 1.935], [12.585, 2.202, 8.204], [1.311, 12.501, 3.959], [4.588, 8.829, 4.303], [1.478, 11.094, 11.92], [11.555, 3.354, 11.497], [4.22, 1.169, 13.198], [3.146, 3.119, 7.755], [10.953, 5.984, 3.175], [11.733, 10.458, 9.099], [6.098, 4.163, 1.804], [0.163, 1.115, 11.238], [13.351, 4.458, 0.997], [6.392, 11.942, 4.939], [8.75, 4.09, 8.711], [11.784, 12.934, 6.482], [11.809, 2.521, 1.05], [2.452, 13.132, 0.766]], "S": [[12.528, 1.394, 2.85], [5.483, 13.897, 4.493], [9.46, 4.075, 13.036], [5.252, 13.034, 10.214], [13.839, 12.256, 12.114], [12.203, 9.194, 10.878], [4.792, 3.15, 3.28], [7.327, 0.291, 7.546], [13.84, 3.021, 9.91], [9.96, 6.77, 1.092], [10.569, 11.758, 13.171], [11.232, 12.563, 9.638], [10.877, 0.588, 5.618], [1.648, 0.477, 4.011], [8.641, 11.98, 5.41], [13.748, 10.488, 8.11], [2.21, 11.49, 9.861], [8.704, 8.644, 11.521], [13.187, 6.067, 2.499], [8.303, 4.154, 2.419], [2.347, 11.479, 2.244], [6.549, 7.9, 0.32], [0.386, 13.932, 0.62], [3.124, 12.231, 13.045], [3.439, 7.492, 7.325], [3.967, 0.437, 1.165]], "Te": [[14.173, 7.741, 5.001], [3.175, 0.409, 7.63], [13.872, 0.091, 7.491], [0.187, 6.24, 8.885], [3.164, 7.434, 2.348], [2.344, 11.246, 5.965], [5.731, 2.644, 10.432], [13.19, 5.444, 12.87], [9.503, 13.337, 2.15], [1.872, 2.796, 12.536], [13.26, 9.233, 0.271], [6.775, 6.828, 8.537], [7.013, 7.302, 4.037], [4.831, 9.128, 11.073], [1.799, 4.114, 5.585], [5.78, 10.633, 7.054], [7.755, 0.816, 0.92], [12.121, 1.183, 13.041], [10.853, 8.594, 4.027], [8.519, 0.326, 11.412], [5.533, 3.707, 6.92], [10.282, 1.785, 9.252], [3.422, 5.953, 11.032], [9.493, 4.141, 6.118], [9.824, 9.411, 7.674], [13.02, 11.732, 4.091], [5.802, 10.764, 2.656], [1.333, 8.708, 12.866], [1.476, 3.503, 1.665], [10.692, 5.791, 9.683], [6.997, 11.343, 13.315], [12.254, 4.095, 6.223], [5.857, 3.275, 13.613]]}}, "structure_relaxed_by_dft": {"cubic_cell_side_angstrom": 14.238, "positions_angstrom": {"Ge": [[10.449, 6.229, 13.082], [8.938, 14.154, 4.551], [8.078, 11.967, 7.799], [2.907, 13.573, 10.391], [1.497, 6.785, 6.872], [9.053, 7.776, 9.427], [5.574, 0.577, 8.793], [7.798, 9.004, 1.949], [14.205, 10.229, 5.964], [7.682, 10.568, 10.689], [10.477, 9.038, 1.435], [3.164, 3.471, 10.3], [2.557, 8.102, 9.697], [6.302, 6.701, 11.154], [6.195, 13.663, 12.45], [6.832, 1.281, 5.237], [0.433, 1.184, 2.217], [9.236, 2.884, 0.837], [12.449, 10.646, 12.627], [9.638, 12.128, 11.242], [4.816, 9.6, 13.712], [4.382, 5.084, 4.842], [12.087, 6.601, 7.27], [5.558, 6.559, 1.84], [12.539, 2.216, 8.179], [1.297, 12.549, 3.975], [4.558, 8.744, 4.223], [1.549, 11.012, 11.942], [11.446, 3.323, 11.515], [4.117, 1.109, 13.156], [3.144, 3.159, 7.793], [10.925, 5.959, 3.19], [11.836, 10.519, 9.171], [6.051, 4.137, 1.827], [0.061, 1.192, 11.171], [13.3, 4.449, 1.016], [6.381, 11.847, 4.917], [8.707, 4.122, 8.761], [11.732, 12.955, 6.501], [11.74, 2.518, 1.065], [2.459, 13.099, 0.77]], "S": [[12.528, 1.343, 2.823], [5.431, 13.789, 4.492], [9.394, 4.038, 13.068], [5.273, 13.018, 10.176], [13.93, 12.214, 12.023], [12.184, 9.186, 10.925], [4.687, 3.273, 3.355], [7.345, 0.321, 7.482], [13.769, 3.105, 9.871], [9.947, 6.768, 1.093], [10.698, 11.782, 13.271], [11.31, 12.606, 9.749], [10.795, 0.583, 5.618], [1.617, 0.522, 4.002], [8.629, 11.956, 5.346], [13.833, 10.688, 8.133], [2.368, 11.326, 9.905], [8.687, 8.588, 11.465], [13.183, 6.052, 2.536], [8.243, 4.117, 2.482], [2.372, 11.493, 2.305], [6.582, 7.799, 0.22], [0.373, 13.875, 0.586], [3.199, 12.138, 13.098], [3.37, 7.806, 7.428], [3.92, 0.45, 1.168]], "Te": [[0.014, 7.828, 4.961], [3.22, 0.447, 7.626], [13.835, 0.087, 7.55], [0.002, 6.522, 8.923], [3.167, 7.366, 2.237], [2.361, 11.294, 5.965], [5.718, 2.642, 10.403], [13.153, 5.433, 12.88], [9.516, 13.337, 2.113], [1.789, 2.876, 12.495], [13.373, 9.244, 0.331], [6.901, 6.807, 8.441], [7.0, 7.292, 3.978], [4.954, 9.103, 10.944], [1.789, 4.285, 5.778], [5.883, 10.493, 7.063], [7.628, 0.763, 0.979], [12.097, 1.168, 13.059], [10.777, 8.586, 4.033], [8.523, 0.251, 11.484], [5.498, 3.866, 7.018], [10.235, 1.777, 9.198], [3.59, 5.911, 11.07], [9.376, 4.173, 6.144], [9.962, 9.514, 7.685], [13.01, 11.743, 4.13], [5.75, 10.72, 2.578], [1.269, 8.58, 12.768], [1.459, 3.483, 1.595], [10.764, 5.782, 9.614], [7.056, 11.201, 13.29], [12.158, 4.039, 6.168], [5.825, 3.198, 13.671]]}}, "run_times": ["melt and quench on a learned NEP in LAMMPS, and an anneal on PET-MAD-S 1.6, 6 runs (100 atoms): 751 to 1,426 s each on 4 vCPUs (AMD EPYC, Intel Xeon).", "r²SCAN+rVV10 relaxation in VASP, 6 runs (100 atoms): 514 to 2,196 s each on 16 vCPUs (AMD EPYC, Intel Xeon).", "r²SCAN response to a field in VASP, 4 runs (100 atoms): 2,437 to 5,167 s each on 16 vCPUs (AMD EPYC).", "r²SCAN+rVV10 force constants in VASP, with no result: 458 s on 16 vCPUs (AMD EPYC).", "r²SCAN+rVV10 elastic constants in VASP, 6 runs (100 atoms): 702 to 1,389 s each on 16 vCPUs (AMD EPYC, Intel Xeon).", "HSE06 levels in VASP, 4 runs (100 atoms): 188 to 269 s each on 16 vCPUs (AMD EPYC).", "r²SCAN optical spectrum in VASP, 4 runs (100 atoms): 478 to 780 s each on 16 vCPUs (AMD EPYC, Intel Xeon).", "r²SCAN+rVV10 force constants in VASP, 3 runs (100 atoms): 603 to 809 s each on 16 vCPUs (AMD EPYC)."]}